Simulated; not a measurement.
{"material": "amorphous Ga₅₀Hf₅₀ oxide", "nominal_atomic_percent": {"Ga": 18.18, "Hf": 18.18, "O": 63.64}, "how_its_cells_were_made": "The learned potential PET-MAD-S 1.6 cooled 6 melts of about 99 atoms (starting temperature 4100 to 4500 K) at 91 to 99 K/ps, with its pressure corrected to DFT's, to 45% of their starting temperature, and then to 300 K in a few ps. VASP, in r²SCAN+rVV10 without spin, then relaxed each glass's atoms and volume at 0 K. Springs kept the hot anions from pairing. So fast a quench leaves more disorder than a real glass has, and the composition may really crystallise or unmix.", "cell": "Number 2 of 6. One cell's values scatter about the glass's.", "atoms_in_the_cell": {"Ga": 18, "Hf": 18, "O": 63}, "structure": {"method": "A learned potential's quench, last relaxed in r²SCAN+rVV10 by our DFT code.", "cubic_cell_side_angstrom": 10.744, "positions_angstrom": {"Ga": [[4.16, 0.98, 3.92], [3.65, 5.72, 6.35], [1.81, 6.79, 9.12], [9.58, 2.68, 5.88], [4.58, 0.67, 0.71], [3.96, 3.32, 9.89], [2.45, 9.04, 0.79], [10.17, 10.36, 5.54], [1.22, 2.08, 4.31], [8.95, 7.97, 10.49], [1.54, 5.38, 3.45], [4.78, 1.66, 7.07], [9.43, 6.68, 2.11], [2.47, 10.51, 5.96], [1.28, 4.84, 0.24], [7.21, 0.79, 6.21], [4.19, 8.87, 3.28], [2.62, 9.91, 8.9]], "Hf": [[7.25, 1.75, 2.9], [6.62, 4.51, 6.6], [9.69, 2.33, 10.19], [6.87, 6.08, 3.7], [7.49, 0.41, 0.05], [7.03, 5.19, 10.3], [1.71, 1.47, 1.04], [9.55, 5.05, 8.38], [5.23, 8.8, 6.54], [8.31, 7.59, 6.96], [1.57, 2.34, 8.2], [7.52, 9.28, 3.73], [5.67, 8.63, 9.71], [10.13, 10.31, 2.04], [0.78, 7.37, 6.11], [9.85, 3.59, 2.52], [4.15, 6.54, 1.13], [4.25, 4.04, 3.41]], "O": [[2.93, 10.72, 10.6], [4.3, 10.57, 2.41], [2.84, 4.97, 2.12], [8.82, 2.58, 4.11], [0.49, 3.25, 0.88], [9.05, 0.88, 6.35], [5.4, 5.42, 2.33], [10.52, 3.25, 8.51], [8.64, 3.88, 6.8], [9.49, 9.89, 3.92], [0.57, 3.83, 3.9], [9.99, 8.37, 1.25], [7.56, 9.15, 10.36], [3.55, 2.28, 0.71], [4.2, 8.48, 0.39], [3.04, 4.83, 4.8], [5.51, 4.01, 10.38], [0.18, 1.49, 2.63], [8.58, 2.43, 1.41], [6.51, 8.03, 7.93], [7.43, 5.45, 8.35], [2.23, 3.83, 9.54], [8.43, 7.49, 3.45], [9.63, 0.35, 0.29], [0.97, 6.87, 4.29], [6.36, 2.46, 6.52], [1.38, 10.22, 1.71], [5.89, 8.06, 3.23], [5.75, 0.06, 7.09], [9.96, 8.76, 6.38], [0.14, 5.52, 1.92], [0.69, 2.5, 6.17], [3.54, 1.39, 5.7], [5.59, 10.64, 10.1], [2.72, 6.11, 10.59], [7.4, 6.25, 5.71], [2.99, 7.82, 2.37], [0.91, 1.45, 9.89], [1.68, 8.53, 9.77], [3.74, 2.18, 8.43], [8.19, 6.53, 0.69], [2.1, 6.28, 7.35], [1.96, 0.36, 7.71], [6.86, 0.42, 4.41], [8.37, 4.99, 2.89], [6.19, 1.53, 1.18], [1.05, 0.23, 4.89], [9.16, 7.39, 8.81], [4.79, 4.72, 7.35], [5.38, 2.35, 3.52], [7.23, 8.98, 5.72], [8.08, 1.58, 9.34], [4.14, 9.0, 8.3], [2.77, 2.16, 3.26], [5.7, 6.72, 10.48], [8.84, 4.23, 10.2], [0.34, 5.79, 9.64], [5.81, 4.61, 4.68], [4.09, 9.84, 4.87], [4.51, 7.2, 5.71], [9.97, 6.22, 6.76], [7.87, 10.57, 2.13], [2.05, 8.82, 6.46]]}}, "density": {"method": "The volume that VASP's r²SCAN+rVV10 gave after the learned potential's quench.", "known_error": "It was 4% from the measured density (root mean square) in 45 oxide glasses and dense films.", "g_per_cm3": 7.33}, "thermal_conductivity": {"method": "Calculated by the harmonic theory of Allen and Feldman, in r²SCAN+rVV10 without spin, by our plane-wave PAW DFT code. That relaxed the cell's atoms again at its volume, to 0.003 eV/Å, and found its force constants by perturbation theory, at 500 eV and Γ. They were interpolated to 4×4×4 wavevectors, with the long-ranged forces of the Born charges. A mode's diffusivity sums its couplings to the others by the heat flux, and we gave that sum's delta function a Gaussian's standard deviation of 1.1 meV, which is four spacings of the lower half of the modes. The modes have Bose–Einstein statistics, and the structure is frozen at every temperature. Anharmonicity, the long free paths of sound waves, any electrons' heat and a film's interfaces are left out.", "known_error": "It usually reads low, and it failed its check on films. For about 55 bulk oxide glasses at room temperature, it gave a median 0.8 of the measured value, and 0.65 to 1.1 for eight in ten. About a quarter of those were measured as diffusivities, which we multiplied by our own heat capacities. For 19 oxide and nitride films the median was 0.8 too, but that range was 0.5 to 1.6, and it predicted the changes between one laboratory's films no better than assuming none. In–Zn and In–Ga–Zn oxides read 0.45 to 0.75, and no oxide of Hf or Zr could be checked. Other temperatures are nearly unchecked, and the cold values can be much lower still, as Si₃N₄'s was at 100 K.", "at_300_k_w_per_m_k": 0.796, "along_x_y_and_z_at_300_k_w_per_m_k": [0.821, 0.815, 0.752], "by_temperature_w_per_m_k": {"100 K": 0.408, "150 K": 0.552, "200 K": 0.659, "250 K": 0.739, "300 K": 0.796, "400 K": 0.869, "500 K": 0.91, "600 K": 0.934}}, "dielectric_response": {"method": "Perturbation theory in r²SCAN+rVV10 by our DFT code, on a shifted 2×2×2 mesh, with the ions' part from the harmonic modes at Γ. One soft mode can dominate that part in a cell.", "known_error": "These weren't themselves checked against measurements. In 356 oxide cells both constants were a median 2% above those of a method in VASP, whose static constant erred by about 25% against measured oxides. That one was 1.6 to 1.8 times too high for five of nine films with much La or Zr, and only 0.4 to 0.6 of the four highest measured constants, those of Nb₂O₅, SrTa₂O₆, LaLuO₃ and a bismuth borate.", "electronic_dielectric_constant": 3.87, "static_dielectric_constant": 13.8, "mean_born_charges_e": {"Ga": 3.06, "Hf": 4.75, "O": -2.23}}, "run_times": ["r²SCAN+rVV10 relaxation, perturbation theory with a field and Allen–Feldman sums in our DFT code (99 atoms): 699 s on 16 vCPUs (AMD EPYC)."]}